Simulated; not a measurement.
{"formula": "Ti8AlGe2", "space_group": "C2/m", "property": "orbital make-up of the electronic states", "method": {"name": "r²SCAN, with Löwdin's projections of the states", "program": "our DFT code", "known_error": "In our tests on 61 crystals, our DFT code and VASP agreed within 0.05 eV on a centre and 1 point on a share nine times in ten, but another choice of orbitals often changes a share by 10 to 60% of itself, and typically moves a centre by 0.1 eV, or by 0.3 for an early metal's d and 0.7 for a metal's p."}, "notes": ["Our DFT code projects the states on free atoms' orbitals, made orthogonal by Löwdin's method, and our own script averages over energy, so counts and shares are approximate.", "A shell's centre is the mean energy of the middle 80% of its filled states, over all its element's atoms, and its marks are the means around their 10% and 90% points. Its count includes its share of the bonds, so a formally empty shell has one too.", "Energies are from the Fermi level, and states are counted down to −17 eV. A shell may have gaps between its marks, so its centre is a mean and needn't be a level. Weight in a distant band can pull a mark far out, and the centre too.", "Densities of states are of both spins, and are converged to about 5%, except beside narrow peaks and in dips. Those at the Fermi level are averaged over about 0.1 eV, so beside a steep edge they take in its tail.", "The rest of the states lies in shells that aren't named, such as most elements' outer s, or in no orbital, as between the atoms. Most metals' empty p shells aren't projected on, so their neighbours' counts and shares take in part of that weight.", "The remaining notes are on the crystal's structure and ground state.", "r²SCAN can give a metal moments that are too large, or that the real one lacks, and can choose the wrong order."], "structure": {"cell": {"a": 13.914, "b": 4.307, "c": 6.918, "beta": 118.34}, "sites": [["Ti", "4i", 0.093, 0, 0.4472], ["Ti", "4i", 0.1797, 0, 0.9055], ["Ti", "4i", 0.3398, 0, 0.7712], ["Ti", "4i", 0.4681, 0, 0.2511], ["Al", "2a", 0, 0, 0], ["Ge", "4i", 0.299, 0, 0.3432]], "relaxed_in": "r²SCAN", "starting_structure": "a calculated one from the Alexandria database"}, "values": {"filled_shells": {"Ti 3d": {"electrons_per_atom": 2.9, "centre_eV": -1.34, "lower_mark_eV": -3.6, "upper_mark_eV": -0.3}, "Al 3p": {"electrons_per_atom": 2.7, "centre_eV": -2.27, "lower_mark_eV": -4.3, "upper_mark_eV": -0.8}, "Ge 4s": {"electrons_per_atom": 1.4, "centre_eV": -9.27, "lower_mark_eV": -10.0, "upper_mark_eV": -6.5}, "Ge 4p": {"electrons_per_atom": 3.3, "centre_eV": -3.19, "lower_mark_eV": -4.7, "upper_mark_eV": -1.3}}, "states_at_the_fermi_level_per_eV_per_atom": 0.59, "mean_states_per_eV_per_atom_in_ranges_from_the_fermi_level": {"−1.5 to 0 eV": 1.11, "−0.3 to 0 eV": 0.7, "0 to 0.3 eV": 0.74, "0 to 1.5 eV": 0.95}, "shares_at_the_fermi_level_percent": {"Ti 3d": 88, "Ge 4p": 3, "Al 3p": 2, "the rest": 7}, "states_at_the_fermi_level_per_eV_per_atom_of_its_element": {"Ti 3d": 0.71, "Al 3p": 0.13, "Ge 4s": 0.01, "Ge 4p": 0.1}}, "ground_state": {"method": "r²SCAN", "program": "our DFT code", "energy_above_hull_meV_per_atom": 77, "magnetic_order": "antiferromagnetic"}, "notes_on_the_results": {"notes": ["Within 1.5 eV of the Fermi level the density of states, per eV and atom and averaged over about 0.1 eV, is highest (1.63) at −0.75 eV. It stays above half of that from −1.58 to −0.23 eV, which reaches beyond those 1.5 eV. Within 1.5 eV of the Fermi level it is lowest (0.57) at −0.05 eV."]}, "run_times": {"this_property": ["Our DFT code, r²SCAN single point with density of states (22 atoms, 120 k-points, 900-point k-mesh for the density of states, spin-polarised): 3.8 min on 16 vCPUs (Intel Xeon)."]}}